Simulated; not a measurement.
{"formula": "Cs3PdH5", "space_group": "P4/mbm", "property": "refractive index and optical absorption", "method": {"name": "r²SCAN by independent particles, moved to HSE06's gap, without excitons, local fields, phonons or spin–orbit coupling", "program": "dft", "known_error": "In our tests on 54 crystals with direct gaps over 1.2 eV, it missed the refractive index measured below the gap by 3% on average, while Abbe numbers were about a quarter too high, and absorption near the edge was often only half the measured."}, "notes": ["The onsets share the error of HSE06's gap. In our tests on nine compounds of Pd, Pt or Ir without moments, none an oxide, fluoride or chloride, HSE06 missed the measured gap by 0.3 eV on average, either way.", "The remaining notes are on the crystal's structure and ground state.", "The gap in r²SCAN is typically 20 to 30% too narrow, by our tests."], "structure": {"cell": {"a": 8.14, "c": 6.316}, "sites": [["Cs", "2a", 0, 0, 0], ["Cs", "4h", 0.1838, 0.6838, 0.5], ["Pd", "2d", 0, 0.5, 0], ["H", "2b", 0, 0, 0.5], ["H", "8k", 0.3974, 0.8974, 0.1823]], "relaxed_in": "r²SCAN", "starting_structure": "a calculated one from the Materials Project"}, "values": {"refractive_index_at_long_wavelengths": 1.81, "electronic_permittivity": 3.29, "refractive_index_at_589_nm": 1.88, "refractive_index_at_589_nm_by_polarisation": {"across c": 1.87, "along c": 1.89}, "birefringence_at_long_wavelengths": 0.028, "birefringence_at_589_nm": 0.026, "abbe_number": 17, "onset_of_direct_absorption_at_1_per_μm_eV": 4.06, "onset_above_band_gap_eV": 0.89, "onset_of_direct_absorption_at_10_per_μm_eV": 4.22, "direct_absorption_at_589_nm_per_μm": 0, "efficiency_of_an_ideal_solar_cell_0.5_μm_thick_by_direct_absorption_percent": 0.5}, "ground_state": {"method": "r²SCAN", "program": "dft", "energy_above_hull_meV_per_atom": 0, "magnetic_order": "none"}, "notes_on_the_results": {"notes": ["Every transition is moved up by 0.67 eV, which makes the least direct gap 3.38 eV, as in HSE06. The band gap in HSE06 is 3.17 eV, and without phonons nothing is absorbed between the two.", "The transition across r²SCAN's least direct gap, at Z, is weak: its Kane energy 2|p|²/m is 0.25 eV, as a mean over polarisations (0.38 across c and 0.00 along c). That is summed over the 2 transitions within about 0.03 eV of the lowest. The first transition at that point whose mean Kane energy is 1 eV or more lies 1.25 eV higher.", "Direct absorption that is under 1 per μm, but can still matter in a thick piece, begins at the least direct gap of 3.38 eV.", "The polarisations' onsets lie close together: their spread, from where one reaches 1 per μm to where all do, is 0.06 eV.", "Up to 10 eV, the mean ε₂, smoothed, has peaks of 2.3 at 4.4 eV, 5.7 at 5.4 eV, 2.0 at 6.6 eV and 2.4 at 8.3 eV.", "Sunlight (AM1.5G) offers 1.1 mA/cm² above the band gap of 3.17 eV, of which a film 500 nm thick on a mirror, with no reflection at its front, absorbs 0.2 by direct transitions. With only the radiative loss of a perfect absorber with that gap, a film's efficiency would be 0.5%."]}, "run_times": {"this_property": ["HSE06 single point with band energies (18 atoms, 36 k-points, bands at 4 k-points): 19 s on 16 vCPUs (AMD EPYC).", "r²SCAN single point with independent-particle optics, 2 runs (18 atoms, 48 k-points): 12 s (1 k-point for the optics, 45 empty bands) and 9.2 min (88 empty bands) on 4 vCPUs (AMD EPYC).", "Together these used 43 vCPU-minutes."]}}